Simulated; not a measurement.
{"formula": "Ta5RhPt4", "space_group": "P4/mmm", "property": "plasma frequency and Fermi velocity", "method": {"name": "r²SCAN", "program": "The DFT code and BoltzTraP2 26.3.1", "known_error": "In our tests on 28 metals, its plasma frequencies missed the measured ones by 13% in the median and were mostly too high, most of all in the magnets Fe and FeSn, at 1.7 and 2.6 times the measured."}, "notes": ["BoltzTraP2 interpolated the bands from 338 irreducible k-points. The sums over the Fermi surface are at 300 K, without spin–orbit coupling. The plasma frequency is Drude's, unscreened. All electrons are taken to have one mean free path λ, which isn't calculated. Correlations that make electrons heavier are left out."], "structure": {"cell": {"a": 2.81, "c": 20.286}, "sites": [["Ta", "1a", 0, 0, 0], ["Ta", "2g", 0, 0, 0.202], ["Ta", "2g", 0, 0, 0.4046], ["Rh", "1d", 0.5, 0.5, 0.5], ["Pt", "2h", 0.5, 0.5, 0.1009], ["Pt", "2h", 0.5, 0.5, 0.3022]], "relaxed_in": "r²SCAN", "starting_structure": "a calculated one from the Alexandria database"}, "values": {"plasma_frequency_eV": 5.98, "rms_fermi_velocity_1e5_m_per_s": 6.16, "resistivity_times_mean_free_path_1e-16_ohm_m2": 8.98, "lowest_plasma_frequency_eV": 5.0, "highest_plasma_frequency_eV": 6.42, "resistivity_times_mean_free_path_along_best_axis_1e-16_ohm_m2": 7.75, "resistivity_times_mean_free_path_along_worst_axis_1e-16_ohm_m2": 13.2}, "ground_state": {"method": "r²SCAN", "program": "dft", "energy_above_hull_meV_per_atom": 17, "magnetic_order": "none"}, "notes_on_the_results": {"notes": ["The plasma frequency is 6.42 eV in the ab plane and 5.00 along c, with a root mean square of 5.98. On their own k-mesh, these sums have 0.58 states per eV and atom at the Fermi level.", "The resistivity times λ is 7.75 × 10⁻¹⁶ Ω m² in the ab plane and 13.2 along c, with a harmonic mean of 8.98."]}, "run_times": {"this_property": ["r²SCAN single point with band energies (10 atoms, 288 k-points, bands at 77 k-points): 20 s on 4 vCPUs (AMD EPYC).", "r²SCAN single point with band energies, 4 runs (10 atoms, 288 k-points): from 11 s (bands at 155 k-points) to 19 s (bands at 320 k-points) on 16 vCPUs (AMD EPYC), summing to 66 s.", "BoltzTraP2, band interpolation and Boltzmann transport, 3 runs (10 atoms, 15 bands): from 11 s (77 irreducible k-points) to 19 s (338 irreducible k-points) on 4 vCPUs (AMD EPYC), summing to 43 s.", "Together these used 22 vCPU-minutes."]}}